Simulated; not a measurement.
{"formula": "GaAlAs2", "space_group": "P-4m2", "property": "a dopant's or impurity's charge states, levels and formation energy", "of": {"defect": "Rh on Ga's site"}, "series": ["Guests on Ga's site in GaAlAs2 (P-4m2)", "Rh on Ga's site in different crystals"], "results": {"r²SCAN": {"method": {"name": "r²SCAN supercell at one k-point, searched from several starting structures in PBEsol, corrected for its size, and set against HSE06's band edges, with the energies of the states that are stable or nearly so from a larger supercell of 96 atoms at four k-points", "program": "VASP 6.6.1 for the supercells and the alignment of the band edges, and our DFT code for the host's permittivities, gap in HSE06 and competing phases, with our own scripts for the search, the relaxations and the size correction", "known_error": "As it's run here, against 33 measured levels of 4d and 5d metals on a site (21 in Si or Ge), this method was 0.18 eV off on average, or 14% of the gap (35% at worst), and mostly too high, where guessing mid-gap is 26% off. Any that it didn't find in the gap (5) count as at its edge. That passed our mark. The tests of the method as it's run here weren't blind: the calculation, and our rules for which values count, were refined after results on those cases had been seen, though nothing was fitted to them. Formation energies were checked only for 8 interstitial 3d metals in Si, and were 0.43 eV (16%) from measured ones on average, and mostly too low.", "formation_energies": "They are VASP's, all shifted by under 0.01 eV, which is our DFT code's difference from it on single points at a charge of 0, each with its own elements. That is because VASP's PAW files here are lighter."}, "values": {"host_band_gap_in_HSE06_eV": 1.85, "stable_charges": [2, 1, 0, -1, -2], "transition_levels": [{"charges": "+2/+1", "above_valence_band_eV": 0.18, "below_conduction_band_eV": 1.67}, {"charges": "+1/0", "above_valence_band_eV": 0.56, "below_conduction_band_eV": 1.29}, {"charges": "0/-1", "above_valence_band_eV": 0.93, "below_conduction_band_eV": 0.92}, {"charges": "-1/-2", "above_valence_band_eV": 1.81, "below_conduction_band_eV": 0.04}], "formation_energy_with_fermi_level_at_valence_band_top_eV": {"+2": 2.0, "+1": 2.17, "0": 2.73, "-1": 3.66, "-2": 5.46, "-3": 7.84}, "formation_energy_with_fermi_level_in_mid_gap_eV": 2.73, "growth_for_these_energies": {"favours_the_defect": "most", "chemical_potentials_from_elements_at_0_K_eV": {"Rh": -1.3, "Ga": -0.68}, "in_equilibrium_with": ["solid GaAs from the Materials Project", "solid RhAs₃ from the Materials Project", "solid AlAs from the Materials Project", "solid RhAl from the Materials Project"]}, "unpaired_electrons": {"+2": 0, "+1": 1, "0": null, "-1": null, "-2": 2}, "capture_of_a_carrier": {"check_of_the_relaxation_energy": {"method": "r²SCAN in VASP, on its own structures, corrected for each cell's size", "in_the_first_supercell_at_one_k_point_eV": 0.12, "in_96_atoms_with_four_k_points_eV": 0.12}, "charge_before": -1, "captures": "hole", "zero_phonon_line_eV": 0.93, "relaxation_energy_eV": 0.12, "mean_phonon_energy_meV": 28, "huang_rhys_factor": 4.1, "classical_barrier_to_nonradiative_capture_eV": 1.39, "emission_peak_if_radiative_eV": 0.81, "emission_width_at_300_K_eV": 0.19}}, "bader_charges": {"method": "Bader's partition of r²SCAN's density in our DFT code, on VASP's structures and spins, in units of e. They are usually much smaller than formal charges.", "by_the_cell's_charge": {"+2": {"guest": -0.03, "atom_that_it_replaces": 0.78, "nearest_neighbours": [{"element": "As", "count": 4, "mean_charge": -1.03, "in_the_perfect_crystal": -1.45}]}, "+1": {"guest": -0.03, "atom_that_it_replaces": 0.78, "nearest_neighbours": [{"element": "As", "count": 4, "mean_charge": -1.13, "in_the_perfect_crystal": -1.45}]}, "0": {"guest": -0.02, "atom_that_it_replaces": 0.78, "nearest_neighbours": [{"element": "As", "count": 4, "mean_charge": -1.24, "in_the_perfect_crystal": -1.45}]}, "−1": {"guest": 0.0, "atom_that_it_replaces": 0.78, "nearest_neighbours": [{"element": "As", "count": 4, "mean_charge": -1.35, "in_the_perfect_crystal": -1.45}]}, "−2": {"guest": -0.12, "atom_that_it_replaces": 0.78, "nearest_neighbours": [{"element": "As", "count": 4, "mean_charge": -1.4, "in_the_perfect_crystal": -1.45}]}}}, "second_code": {"method": "Our DFT code repeated the stable states in r²SCAN as single points on VASP's structures and spins, with its own PAW files and its own energies of the elements. It then searched each for a lower electronic state, with the spin free and the atoms held. The structures, the band edges, any change in a larger supercell and any hydrogen-like estimate are taken from the first calculation, so those aren't checked.", "levels_above_valence_band": {"(+2/+1)": {"VASP_eV": 0.18, "dft_eV": 0.17, "difference_as_percent_of_the_gap": -0.2}, "(+1/0)": {"VASP_eV": 0.56, "dft_eV": 0.55, "difference_as_percent_of_the_gap": -0.2}, "(0/−1)": {"VASP_eV": 0.93, "dft_eV": 0.92, "difference_as_percent_of_the_gap": -0.5}, "(−1/−2)": {"VASP_eV": 1.81, "dft_eV": 1.81, "difference_as_percent_of_the_gap": 0.1}}, "formation_energy_from_the_elements_in_mid_gap": {"VASP_eV": 2.11, "dft_eV": 2.11, "difference_as_percent": 0.2}, "search_by_charge": {"+2": "It found no state more than 0.05 eV lower.", "+1": "It found no state more than 0.05 eV lower.", "0": "It found no state more than 0.05 eV lower.", "−1": "It found no state more than 0.05 eV lower.", "−2": "It found no state more than 0.05 eV lower."}}, "g0w0": {"method": "Our DFT code ran G₀W₀ from r²SCAN, without spin–orbit coupling, on the host's own cell, with a k-mesh of 4×4×3, and on the defect's closed shells, with the supercell's 48 sites and one k-point. A closed shell's quasiparticle gives the level with the atoms held, and our own code corrects that for the cell's size, taking its charge as a point. VASP's energy of the relaxation that follows is added where an electron leaves, and subtracted where one arrives. A level that takes several electrons at once is the mean of its steps. These levels weren't converged in the cell's size or checked against measurements, and a d or f level can depend strongly on the functional from which G₀W₀ starts.", "host's_gap_eV": 2.04, "levels": {"(+2/+1)": {"r²SCAN's_level_as_percent_of_HSE06's_gap": 10, "G₀W₀'s_level_above_its_valence_band_eV": 0.2, "as_percent_of_its_gap": 10, "steps": [{"from_charge": 2, "to_charge": 1, "G₀W₀'s_level_with_the_atoms_held_eV": 0.33, "r²SCAN's_relaxation_energy_eV": 0.16, "change_in_a_larger_supercell_eV": 0.03}]}}}}, "HSE06": {"method": {"name": "HSE06 supercell at one k-point, with the atoms relaxed from where r²SCAN left them after a search in PBEsol, and corrected for its size, with r²SCAN's changes of energy in a larger supercell of 96 atoms at four k-points", "program": "Our DFT code, after the semilocal runs in VASP 6.6.1, with our own scripts for the search, the relaxations and the size correction", "known_error": "As it's run here, against 33 measured levels of 4d and 5d metals on a site (21 in Si or Ge), this method was 0.12 eV off on average, or 10% of the gap (32% at worst), and mostly too high, where guessing mid-gap is 26% off. Any that it didn't find in the gap (6) count as at its edge. That passed our mark. The tests of the method as it's run here weren't blind: the calculation, and our rules for which values count, were refined after results on those cases had been seen, though nothing was fitted to them."}, "values": {"host_band_gap_eV": 1.85, "stable_charges": [2, 1, 0, -1, -2], "transition_levels": [{"charges": "+2/+1", "above_valence_band_eV": 0.07, "below_conduction_band_eV": 1.78}, {"charges": "+1/0", "above_valence_band_eV": 0.45, "below_conduction_band_eV": 1.4}, {"charges": "0/-1", "above_valence_band_eV": 0.81, "below_conduction_band_eV": 1.04}, {"charges": "-1/-2", "above_valence_band_eV": 1.77, "below_conduction_band_eV": 0.08}], "capture_of_a_carrier": {"check_of_the_relaxation_energy": {"method": "r²SCAN in VASP, on its own structures, corrected for each cell's size", "in_the_first_supercell_at_one_k_point_eV": 0.15, "in_96_atoms_with_four_k_points_eV": 0.15}, "charge_before": 0, "captures": "electron", "zero_phonon_line_eV": 1.04, "relaxation_energy_eV": 0.16, "mean_phonon_energy_meV": 30, "huang_rhys_factor": 5.5, "classical_barrier_to_nonradiative_capture_eV": 1.18, "emission_peak_if_radiative_eV": 0.87, "emission_width_at_300_K_eV": 0.23}}}, "DD-RSH-CAM": {"method": {"name": "DD-RSH-CAM supercell at one k-point, with the atoms relaxed from where r²SCAN left them after a search in PBEsol, and corrected for its size, with r²SCAN's changes of energy in a larger supercell of 96 atoms at four k-points", "program": "Our DFT code, after the semilocal runs in VASP 6.6.1, with our own scripts for the search, the relaxations and the size correction", "known_error": "As it's run here, against 31 measured levels of 4d and 5d metals on a site (21 in Si or Ge), this method was 0.17 eV off on average, or 13% of the gap (32% at worst), and mostly too high, where guessing mid-gap is 25% off. Any that it didn't find in the gap (6) count as at its edge. That passed our mark. It gave no value for 2 more. The tests of the method as it's run here weren't blind: the calculation, and our rules for which values count, were refined after results on those cases had been seen, though nothing was fitted to them."}, "values": {"host_band_gap_eV": 2.01, "stable_charges": [2, 1, 0, -1, -2], "transition_levels": [{"charges": "+2/+1", "above_valence_band_eV": 0.1, "below_conduction_band_eV": 1.91}, {"charges": "+1/0", "above_valence_band_eV": 0.42, "below_conduction_band_eV": 1.59}, {"charges": "0/-1", "above_valence_band_eV": 0.75, "below_conduction_band_eV": 1.27}, {"charges": "-1/-2", "above_valence_band_eV": 1.85, "below_conduction_band_eV": 0.16}], "capture_of_a_carrier": {"check_of_the_relaxation_energy": {"method": "r²SCAN in VASP, on its own structures, corrected for each cell's size", "in_the_first_supercell_at_one_k_point_eV": 0.15, "in_96_atoms_with_four_k_points_eV": 0.15}, "charge_before": 0, "captures": "electron", "zero_phonon_line_eV": 1.27, "relaxation_energy_eV": 0.17, "mean_phonon_energy_meV": 30, "huang_rhys_factor": 5.7, "classical_barrier_to_nonradiative_capture_eV": 1.79, "emission_peak_if_radiative_eV": 1.1, "emission_width_at_300_K_eV": 0.23}}}}, "agreement": "The functionals r²SCAN, HSE06 and DD-RSH-CAM agree that this defect can turn positive (a donor level) or negative (an acceptor level), and that it is stable at a charge of +2, +1, 0, −1 and −2. A level counts here however deep it is, and needn't dope the crystal. Of the levels that can be compared, (0/−1) differs most: r²SCAN, HSE06 and DD-RSH-CAM put it 50%, 44% and 37% of the way up their gaps, and differ by 13% of the gap. These results aren't independent: the hybrids start from r²SCAN's structures and spins, or from each other's, and try no other charge, and r²SCAN takes HSE06's band edges.", "formation_energy_from_the_elements_in_mid_gap": {"about": "The guest comes from its element at 0 K, and any atom that it replaces returns to its own, so no compound limits their chemical potentials. The Fermi level is in the middle of HSE06's gap, and each method has its own lowest charge there. The elements have r²SCAN's structures and magnetic orders in each method, but for weak moments and moves worth under 0.05 eV, and any change that r²SCAN found in a larger supercell is added in each. Unless it's noted otherwise, the r²SCAN and rev-vdW-DF2 values are VASP's, shifted by our DFT code's difference from it on single points in r²SCAN. The HSE06 value comes from the same code and supercells as its levels, with no dispersion forces. The rev-vdW-DF2 value comes from single points in VASP on r²SCAN's structures and spins, at each charge within 0.5 eV of the lowest in r²SCAN. HSE06's and rev-vdW-DF2's formation energies haven't been checked against measurements. The charge in mid-gap is 0 in r²SCAN, −1 in HSE06, 0 in rev-vdW-DF2. HSE06's value rests on elemental Rh, and a hybrid is poorly suited to a metal with partly filled d bands.", "r²SCAN": {"program": "VASP, shifted towards our DFT code", "charge": 0, "energy_eV": 2.11}, "HSE06": {"program": "our DFT code", "charge": -1, "energy_eV": 1.76, "by_charge_with_fermi_level_at_valence_band_top_eV": {"+2": 1.36, "+1": 1.42, "0": 1.87, "−1": 2.68, "−2": 4.45}}, "rev-vdW-DF2": {"program": "VASP, shifted towards our DFT code", "charge": 0, "energy_eV": 2.06}, "agreement": {"on_the_sign": "they agree", "spread_eV": 0.35, "spread_as_percent_of_the_mean_size": 18}}, "explaining_quantities": {"about": "These are for the first supercell, and the charges that came out stable, except those whose energy is only an estimate. Each functional relaxes from the last one's structure, and stops once it's predicted to gain under 8 meV more (16 in r²SCAN, after its first step), so distances may be a few hundredths of an Å off its own minimum, or still the last one's. One k-point can split bonds that should be equal, by as much as 6% for a soft centre in a narrow gap, and so a splitting of that size doesn't show a real distortion. A guest's move off its site may be false too. Orbitals are Kohn–Sham ones at the supercell's one k-point, which misses the band edges, and count from that functional's own valence-band top with no correction for the cell's charge, so they aren't transition levels. The nearest atoms needn't all be bonded.", "host_band_edges_on_r²SCAN's_structure_with_the_mean_potentials_aligned": {"r²SCAN": {"valence_band_top_eV": 0.0, "conduction_band_bottom_eV": 1.45}, "HSE06": {"valence_band_top_eV": -0.2, "conduction_band_bottom_eV": 1.65}}, "host_static_permittivity_in_r²SCAN_principal_values": [11.8, 11.8, 11.8], "r²SCAN": {"moments_and_shares": "within VASP's atomic spheres", "nearest_atoms_of_the_replaced_atom_Å": {"As": [2.46, 2.46, 2.46, 2.46]}, "by_charge": {"+2": {"nearest_atoms_Å": {"As": [2.38, 2.38, 2.4, 2.4]}, "guest_off_its_site_Å": 0.07, "largest_move_of_a_host_atom_Å": 0.13, "the_cell's_moment_μB": 0, "highest_filled_orbital": {"eV": -0.4, "percent_on_the_guest": 8}, "lowest_empty_orbital": {"eV": 0.43, "percent_on_the_guest": 46}}, "+1": {"nearest_atoms_Å": {"As": [2.4, 2.4, 2.4, 2.41]}, "guest_off_its_site_Å": 0.04, "largest_move_of_a_host_atom_Å": 0.11, "the_cell's_moment_μB": 1, "moment_on_the_guest_μB": 0.44, "highest_filled_orbital": {"eV": 0.19, "percent_on_the_guest": 42}, "lowest_empty_orbital": {"eV": 0.59, "percent_on_the_guest": 45}}, "0": {"is_settled": false, "nearest_atoms_Å": {"As": [2.41, 2.41, 2.43, 2.43]}, "guest_off_its_site_Å": 0.01, "largest_move_of_a_host_atom_Å": 0.08, "the_cell's_moment_μB": 2, "moment_on_the_guest_μB": 0.92, "highest_filled_orbital": {"eV": 0.39, "percent_on_the_guest": 43}, "lowest_empty_orbital": {"eV": 0.84, "percent_on_the_guest": 43}}, "-1": {"is_settled": false, "nearest_atoms_Å": {"As": [2.44, 2.44, 2.45, 2.45]}, "guest_off_its_site_Å": 0.02, "largest_move_of_a_host_atom_Å": 0.04, "the_cell's_moment_μB": 3, "moment_on_the_guest_μB": 1.41, "highest_filled_orbital": {"eV": 0.73, "percent_on_the_guest": 40}, "lowest_empty_orbital": {"eV": 1.31, "percent_on_the_guest": 60}}, "-2": {"nearest_atoms_Å": {"As": [2.42, 2.43, 2.43, 2.43]}, "guest_off_its_site_Å": 0.08, "largest_move_of_a_host_atom_Å": 0.1, "the_cell's_moment_μB": 2, "moment_on_the_guest_μB": 1.05, "highest_filled_orbital": {"eV": 1.19, "percent_on_the_guest": 62}, "lowest_empty_orbital": {"eV": 1.68, "percent_on_the_guest": 60}}}}, "HSE06": {"moments_and_shares": "Hirshfeld's and Voronoi's, in our DFT code", "nearest_atoms_of_the_replaced_atom_Å": {"As": [2.46, 2.46, 2.46, 2.46]}, "by_charge": {"+2": {"nearest_atoms_Å": {"As": [2.36, 2.37, 2.38, 2.39]}, "guest_off_its_site_Å": 0.07, "largest_move_of_a_host_atom_Å": 0.15, "the_cell's_moment_μB": 0, "highest_filled_orbital": {"eV": -0.43, "percent_on_the_guest": 4}, "lowest_empty_orbital": {"eV": 0.8, "percent_on_the_guest": 29}}, "+1": {"nearest_atoms_Å": {"As": [2.39, 2.39, 2.39, 2.39]}, "guest_off_its_site_Å": 0.05, "largest_move_of_a_host_atom_Å": 0.12, "the_cell's_moment_μB": 1, "moment_on_the_guest_μB": 0.46, "highest_filled_orbital": {"eV": 0.02, "percent_on_the_guest": 23}, "lowest_empty_orbital": {"eV": 0.95, "percent_on_the_guest": 29}}, "0": {"nearest_atoms_Å": {"As": [2.4, 2.4, 2.43, 2.43]}, "guest_off_its_site_Å": 0.0, "largest_move_of_a_host_atom_Å": 0.1, "the_cell's_moment_μB": 2, "moment_on_the_guest_μB": 1.0, "highest_filled_orbital": {"eV": 0.22, "percent_on_the_guest": 23}, "lowest_empty_orbital": {"eV": 1.19, "percent_on_the_guest": 30}}, "-1": {"nearest_atoms_Å": {"As": [2.44, 2.44, 2.44, 2.44]}, "guest_off_its_site_Å": 0.02, "largest_move_of_a_host_atom_Å": 0.04, "the_cell's_moment_μB": 3, "moment_on_the_guest_μB": 1.56, "highest_filled_orbital": {"eV": 0.55, "percent_on_the_guest": 22}, "lowest_empty_orbital": {"eV": 1.77, "percent_on_the_guest": 39}}, "-2": {"nearest_atoms_Å": {"As": [2.43, 2.43, 2.43, 2.44]}, "guest_off_its_site_Å": 0.12, "largest_move_of_a_host_atom_Å": 0.12, "the_cell's_moment_μB": 2, "moment_on_the_guest_μB": 1.17, "highest_filled_orbital": {"eV": 0.96, "percent_on_the_guest": 39}, "lowest_empty_orbital": {"eV": 2.24, "percent_on_the_guest": 35}}}}, "DD-RSH-CAM": {"moments_and_shares": "Hirshfeld's and Voronoi's, in our DFT code", "nearest_atoms_of_the_replaced_atom_Å": {"As": [2.46, 2.46, 2.47, 2.47]}, "by_charge": {"+2": {"nearest_atoms_Å": {"As": [2.35, 2.35, 2.37, 2.38]}, "guest_off_its_site_Å": 0.07, "largest_move_of_a_host_atom_Å": 0.17, "the_cell's_moment_μB": 0, "highest_filled_orbital": {"eV": -0.42, "percent_on_the_guest": 4}, "lowest_empty_orbital": {"eV": 0.94, "percent_on_the_guest": 27}}, "+1": {"nearest_atoms_Å": {"As": [2.38, 2.38, 2.39, 2.38]}, "guest_off_its_site_Å": 0.04, "largest_move_of_a_host_atom_Å": 0.13, "the_cell's_moment_μB": 1, "moment_on_the_guest_μB": 0.56, "highest_filled_orbital": {"eV": -0.02, "percent_on_the_guest": 20}, "lowest_empty_orbital": {"eV": 1.03, "percent_on_the_guest": 27}}, "0": {"nearest_atoms_Å": {"As": [2.4, 2.41, 2.43, 2.43]}, "guest_off_its_site_Å": 0.01, "largest_move_of_a_host_atom_Å": 0.1, "the_cell's_moment_μB": 2, "moment_on_the_guest_μB": 1.2, "highest_filled_orbital": {"eV": 0.14, "percent_on_the_guest": 18}, "lowest_empty_orbital": {"eV": 1.19, "percent_on_the_guest": 25}}, "-1": {"nearest_atoms_Å": {"As": [2.45, 2.45, 2.45, 2.45]}, "guest_off_its_site_Å": 0.02, "largest_move_of_a_host_atom_Å": 0.04, "the_cell's_moment_μB": 3, "moment_on_the_guest_μB": 1.74, "highest_filled_orbital": {"eV": 0.45, "percent_on_the_guest": 16}, "lowest_empty_orbital": {"eV": 2.0, "percent_on_the_guest": 38}}, "-2": {"nearest_atoms_Å": {"As": [2.44, 2.44, 2.44, 2.46]}, "guest_off_its_site_Å": 0.15, "largest_move_of_a_host_atom_Å": 0.13, "the_cell's_moment_μB": 2, "moment_on_the_guest_μB": 1.33, "highest_filled_orbital": {"eV": 0.87, "percent_on_the_guest": 36}, "lowest_empty_orbital": {"eV": 2.51, "percent_on_the_guest": 24}}}}}, "structure": {"host": {"relaxed_in": "r²SCAN", "relaxed_by": "our DFT code", "cell": {"a": 4.014, "c": 5.669}, "sites": [["Ga", "1a", 0, 0, 0], ["Al", "1c", 0.5, 0.5, 0.5], ["As", "2g", 0, 0.5, 0.2507]], "starting_structure": "an ordered model of a disordered alloy, made by putting other elements into a structure from the Materials Project or the Crystallography Open Database and relaxing it with the learned potential PET-OMat"}, "defect_in_r²SCAN": {"supercell_vectors_Å": [[-4.014, -8.028, -5.669], [4.014, -8.028, 5.669], [-8.028, 4.014, 5.669]], "the_16_nearest_atoms_from_the_guest_by_charge_Å": {"+2": [["As", -1.92, 0.0, -1.4], ["As", 1.91, 0.01, -1.42], ["As", -0.03, 2.0, 1.31], ["As", -0.02, -2.02, 1.31], ["Al", 2.02, 1.97, 2.75], ["Al", 2.02, -1.99, 2.76], ["Al", -2.05, -2.0, 2.77], ["Al", -2.06, 1.99, 2.78], ["Ga", 4.0, -0.01, -0.02], ["Ga", -4.03, 0.01, 0.0], ["Al", 1.95, -2.04, -2.9], ["Al", -1.97, -2.04, -2.91], ["Al", -1.97, 2.05, -2.9], ["Al", 1.97, 2.04, -2.9], ["Ga", 0.01, 4.07, -0.12], ["Ga", -0.01, -4.07, -0.13]], "+1": [["As", -0.02, 1.96, 1.39], ["As", -2.04, 0.01, -1.28], ["As", 2.03, 0.0, -1.29], ["As", 0.0, -1.97, 1.39], ["Al", 1.98, -2.01, -2.77], ["Al", 2.0, 2.01, -2.77], ["Al", -1.99, -2.0, -2.78], ["Al", -1.99, 2.02, -2.78], ["Al", 2.02, 1.97, 2.83], ["Al", 2.02, -1.98, 2.84], ["Al", -2.03, -1.98, 2.84], ["Al", -2.04, 1.98, 2.85], ["Ga", 0.01, -4.04, -0.02], ["Ga", -0.01, 4.04, -0.01], ["Ga", 4.09, -0.01, 0.05], ["Ga", -4.1, 0.01, 0.07]], "0, not settled": [["As", -0.02, 1.94, 1.44], ["As", 0.0, -1.94, 1.44], ["As", -1.99, 0.0, -1.41], ["As", 1.99, -0.01, -1.41], ["Ga", -0.01, 3.96, -0.03], ["Ga", 0.0, -3.97, -0.03], ["Al", 2.02, 2.0, 2.83], ["Ga", 4.01, -0.01, -0.02], ["Al", -2.02, -1.99, 2.84], ["Al", 2.01, 1.99, -2.85], ["Ga", -4.01, 0.0, -0.03], ["Al", -2.0, -2.0, -2.85], ["Al", 2.02, -2.0, 2.84], ["Al", -2.01, 2.0, -2.85], ["Al", 2.0, -2.0, -2.86], ["Al", -2.03, 2.0, 2.84]], "-1, not settled": [["As", -1.98, -0.01, -1.42], ["As", 1.98, 0.0, -1.43], ["As", 0.0, 2.0, 1.4], ["As", -0.01, -2.01, 1.4], ["Al", 1.99, 2.02, 2.81], ["Al", 1.99, -2.02, 2.81], ["Ga", 4.0, 0.01, -0.04], ["Al", -2.0, -2.02, 2.81], ["Al", -2.0, 2.02, 2.81], ["Ga", -0.01, 4.0, 0.0], ["Ga", -0.01, -4.01, 0.01], ["Ga", -4.01, 0.0, -0.04], ["Al", -2.02, 1.98, -2.84], ["Al", 2.01, 1.99, -2.84], ["Al", 2.01, -1.99, -2.84], ["Al", -2.02, -1.99, -2.84]], "-2": [["As", -1.89, -0.01, -1.51], ["As", 0.14, 1.94, 1.46], ["As", 0.13, -1.94, 1.46], ["As", 2.0, 0.0, -1.39], ["Ga", -3.86, 0.0, -0.07], ["Ga", 0.08, 3.92, 0.04], ["Ga", 0.08, -3.93, 0.05], ["Al", -1.87, -2.01, 2.83], ["Al", -1.87, 2.03, 2.83], ["Al", -1.95, 1.98, -2.86], ["Al", -1.95, -1.99, -2.87], ["Al", 2.09, 1.96, -2.83], ["Ga", 4.04, 0.01, -0.04], ["Al", 2.11, -1.96, -2.83], ["Al", 2.08, -2.04, 2.87], ["Al", 2.09, 2.05, 2.87]]}}}, "notes": {"on all the methods": ["Charges from +2 to −4 were calculated, in a supercell of 48 atoms whose images lie 10.6 Å apart. There, at one mean-value k-point, away from Γ, VASP relaxed 45 defect structures with PBEsol, and then, with r²SCAN, the best at each charge that the defect held. A relaxation stops, often at its first step in the second functional, once it is predicted to gain under 4 meV more in the first or 8 meV in the second (16 after its first step), and that gain is counted. One that runs out of steps may have up to 50 meV left. The size correction (after Kumagai and Oba) uses a static permittivity of 11.8. Of the structures in PBEsol, 20 began from random distortions, at charges of +2, +1, 0, −1 and −2. Where PBEsol left other forms near the best there, the lowest few were relaxed in r²SCAN too. That stage found no clearly lower state that is counted.", "An electron that might trap itself beside it wasn't sought.", "Only the nearest neighbours are listed, so longer bonds may be left out.", "Every value leaves out spin–orbit coupling, which in r²SCAN narrows the host's gap by 0.10 eV (7%).", "The host was relaxed with its symmetry kept. On a coarser k-mesh that both codes took, VASP's gap with the supercell's PAW files differs from our DFT code's in HSE06 by −0.003 eV (−0.2%), and in DD-RSH-CAM by −0.003 eV (−0.2%).", "DD-RSH-CAM's share of exact exchange comes from the electronic permittivity in r²SCAN, and wasn't made self-consistent. Fitted to the screening in the random-phase approximation on r²SCAN's bands, its inverse range is 1.20 Å⁻¹.", "The search can still miss a lower structure. In 91 settled defects of a random sample, twelve further random starting structures at each charge that they held lowered the least energy at some Fermi level by over 0.1 eV in 11, in r²SCAN's first supercell. The median of those falls was 0.4 eV (17% of the gap), and the largest 1.9 eV. Counting unstable charges too, 27 of 424 states fell by over 0.1 eV. This record's values include no such further random structures.", "To scale any error here, 0.1 eV is 5.4% of this crystal's gap in HSE06. The tests and other runs of ours that the methods' notes cite mostly used earlier builds of the programs."], "on r²SCAN": ["Aligned by the mean electrostatic potential, HSE06's valence-band top lies 0.20 eV below r²SCAN's, and its conduction-band bottom 0.19 eV above r²SCAN's, whose gap is 1.45 eV with the supercell's settings. Unless it is said below, a deep level stays put while those edges move, so its depth changes by that edge's shift.", "With r²SCAN, VASP also relaxed the states that are stable or nearly so in a larger supercell, of 96 atoms whose images lie 13.9 Å apart, and corrected them likewise. That changed their energies by +0.15 eV at +2, +0.18 eV at +1, +0.20 eV at 0, +0.03 eV at −1 and +0.01 eV at −2. In that cell they and the perfect crystal were last relaxed with four k-points in place of one, which by itself changed their energies by up to 0.12 eV. The results include those changes, while the structures and the relaxation that follows a capture are the first cell's. Any other charge takes the change of the nearest one that was repeated. Counting from the valence-band top, the first cell alone gave (+2/+1) at 0.15 eV; (+1/0) at 0.54 eV; (0/−1) at 1.09 eV; (−1/−2) at 1.83 eV. A still larger cell might move (0/−1) and the formation energy by up to as much again, either way.", "At a charge of 0, with two unpaired electrons and 68% of the atoms' spin on one Rh, it has 4 As at 2.42 Å, where Ga had 4 As at 2.46 Å. At a charge of −1, with three unpaired electrons and 68% of the atoms' spin on one Rh, it has 4 As at 2.44 Å, where Ga had 4 As at 2.46 Å. At a charge of +1, with one unpaired electron and 62% of the atoms' spin on one Rh, it has 4 As at 2.40 Å, where Ga had 4 As at 2.46 Å. At a charge of +2, it has 4 As at 2.39 Å, where Ga had 4 As at 2.46 Å. At a charge of −2, with two unpaired electrons and 73% of the atoms' spin on one Rh, it has 4 As at 2.43 Å, where Ga had 4 As at 2.46 Å.", "These energies put the crystal 4 meV per atom above its competing phases of other formulas, which is within the functional's error, so it is taken as level with them, which narrows the chemical potentials' range or fixes them.", "At a charge of −1 the defect can capture a hole from the valence-band top, which frees 0.93 eV. The atoms then move, by 1.5 amu^½ Å in mass-weighted distance, and give 0.12 eV to phonons, so the emission peaks at 0.81 eV. Of that relaxation, 0.03 eV is the correction for the cell's size, mostly for the ions' polarisation beyond it. The motion and its forces are only those within the cell. By the forces that set off that motion, the phonons' mean energy is 28 meV, and so the Huang–Rhys factor is 4.1. That makes the band 0.14 eV wide at half its height in the cold, and 0.19 eV at 300 K. The two states' parabolas cross 1.4 eV up, which is the classical barrier to capture without light. Any error in HSE06's gap passes into these energies. Stiff modes rule the phonons' mean energy, so the Huang–Rhys factor is a lower bound. This isn't the light of a transition within Rh's own d or f shells, which wasn't calculated. In our tests of an earlier version of this method in GaN, emission peaks were 0.15 to 0.9 eV too low, or 4 to 26% of its gap.", "Where Rh has a partly filled d or f shell, its levels are less sure, since r²SCAN misplaces such a shell. The spin isn't settled, since in the first supercell, with no unpaired electrons the charge of 0 lies only about 0.12 eV higher than with two; and with one unpaired electron the charge of −1 lies only about 0.13 eV higher than with three. That near the valence-band top, and at so high a charge, (+2/+1) may not lie in the gap at all, given the error of the correction for the cell's size. That near the conduction-band bottom, and at so high a charge, (−1/−2) may not lie in the gap at all, given the error of the correction for the cell's size.", "With the Fermi level at the valence-band top, the formation energy is 10.80 eV at a charge of −4. By these runs that charge is never stable, and in a larger cell the defect may not keep it.", "At a charge of −3, where it isn't stable, the last carriers may be the band's own, which only so small a cell holds near the defect. The level (+2/+1) lies inside r²SCAN's own valence band, and would leave the gap if it moved with that edge to HSE06's. The level (−1/−2) lies inside r²SCAN's own conduction band, and would leave the gap if it moved with that edge to HSE06's.", "The chemical potentials rest on energies at 0 K in r²SCAN, by our DFT code, of the elements, the host and any competing phases, each relaxed within its symmetry and searched for lower magnetic states in small cells. Those phases were picked from lists of known and predicted crystals by earlier calculations and learned potentials' estimates, so one may have been missed. Unmeasured cells that seem to be only the host with a little of the guest weren't counted."], "on HSE06": ["Our DFT code then relaxed the perfect cell and ten of the defect's structures in HSE06, on the same lattice. The perfect cell's atoms hardly moved. The valence-band top and the gap of 1.85 eV are HSE06's by our DFT code for the crystal's own cell, whose atoms were relaxed likewise, but on a k-mesh and with its symmetry kept. That hardly changed the gap.", "At each structure's end our DFT code searched for a lower electronic state, with the net spin free. The atoms were held in that search, so it can miss a state that is lower only once they have moved. For the states that count it found none more than 0.03 eV lower.", "With r²SCAN, VASP also relaxed the states that are stable or nearly so in a larger supercell, of 96 atoms whose images lie 13.9 Å apart, and corrected them likewise. That changed their energies by +0.15 eV at +2, +0.18 eV at +1, +0.20 eV at 0, +0.03 eV at −1 and +0.01 eV at −2. In that cell they and the perfect crystal were last relaxed with four k-points in place of one, which by itself changed their energies by up to 0.12 eV. HSE06 wasn't run in that cell, and its energies at those charges are given the same changes. A still larger cell might move a level by up to as much again, either way. Any other charge takes the change of the nearest one that was repeated.", "As the Fermi level rises through the gap, the defect's charge goes from +2 to +1, then 0, then −1, then −2. (+2/+1) lies 0.07 eV above the valence-band top and 1.78 eV below the conduction-band bottom. (+1/0) lies 0.45 eV above the valence-band top and 1.40 eV below the conduction-band bottom. (0/−1) lies 0.81 eV above the valence-band top and 1.04 eV below the conduction-band bottom. (−1/−2) lies 1.77 eV above the valence-band top and 0.08 eV below the conduction-band bottom.", "Counting from the valence-band top, the study from r²SCAN's energies, in the same gap, has (+2/+1) at 0.18 eV; (+1/0) at 0.56 eV; (0/−1) at 0.93 eV; (−1/−2) at 1.81 eV.", "At a charge of 0, with two unpaired electrons and 50% of the atoms' spin on one Rh, it has 4 As at 2.40 to 2.43 Å, where Ga had 4 As at 2.46 Å. At a charge of +1, with one unpaired electron and 46% of the atoms' spin on one Rh, it has 4 As at 2.39 Å, where Ga had 4 As at 2.46 Å. At a charge of −1, with three unpaired electrons and 52% of the atoms' spin on one Rh, it has 4 As at 2.44 Å, where Ga had 4 As at 2.46 Å. At a charge of +2, it has 4 As at 2.37 Å, where Ga had 4 As at 2.46 Å. At a charge of −2, with two unpaired electrons and 59% of the atoms' spin on one Rh, it has 4 As at 2.43 Å, where Ga had 4 As at 2.46 Å.", "The defect's own relaxation in HSE06 gained 0.01 eV at +2, 0.01 eV at +1, 0.00 eV at 0, 0.00 eV at −1, 0.02 eV at −2, 0.01 eV at −3 and 0.01 eV at −4.", "At a charge of 0 the defect can capture an electron from the conduction-band bottom, which frees 1.04 eV. The atoms then move, by 1.7 amu^½ Å in mass-weighted distance, and give 0.16 eV to phonons, so the emission peaks at 0.87 eV. Of that relaxation, 0.04 eV is the correction for the cell's size, mostly for the ions' polarisation beyond it. The motion and its forces are only those within the cell. By the forces that set off that motion, the phonons' mean energy is 30 meV, and so the Huang–Rhys factor is 5.5. That makes the band 0.16 eV wide at half its height in the cold, and 0.23 eV at 300 K. The two states' parabolas cross 1.2 eV up, which is the classical barrier to capture without light. Any error in HSE06's gap passes into these energies. Stiff modes rule the phonons' mean energy, so the Huang–Rhys factor is a lower bound. This isn't the light of a transition within Rh's own d or f shells, which wasn't calculated. This hybrid's light, as it's calculated here, wasn't checked against measurement.", "Where Rh has a partly filled d or f shell, its levels are less sure, since its starting structures and spins come from semilocal functionals, and a hybrid too can misplace such a shell. That near the valence-band top, and at so high a charge, (+2/+1) may not lie in the gap at all, given the error of the correction for the cell's size. That near the conduction-band bottom, and at so high a charge, (−1/−2) may not lie in the gap at all, given the error of the correction for the cell's size."], "on DD-RSH-CAM": ["Our DFT code then relaxed the perfect cell and ten of the defect's structures in DD-RSH-CAM, on the same lattice. The perfect cell's atoms moved by up to 0.01 Å, which gained 0.01 eV, and the defect's structures were given the same moves beforehand. The valence-band top and the gap of 2.01 eV are DD-RSH-CAM's by our DFT code for the crystal's own cell, whose atoms were relaxed likewise, but on a k-mesh and with its symmetry kept. That narrowed the gap by 0.01 eV. DD-RSH-CAM's share of exact exchange falls from 100% at short range to 10% at long range, which is the inverse of the crystal's electronic permittivity, and is half way between at 0.4 Å.", "At each structure's end our DFT code searched for a lower electronic state, with the net spin free. The atoms were held in that search, so it can miss a state that is lower only once they have moved. For the states that count it found none more than 0.03 eV lower.", "With r²SCAN, VASP also relaxed the states that are stable or nearly so in a larger supercell, of 96 atoms whose images lie 13.9 Å apart, and corrected them likewise. That changed their energies by +0.15 eV at +2, +0.18 eV at +1, +0.20 eV at 0, +0.03 eV at −1 and +0.01 eV at −2. In that cell they and the perfect crystal were last relaxed with four k-points in place of one, which by itself changed their energies by up to 0.12 eV. DD-RSH-CAM wasn't run in that cell, and its energies at those charges are given the same changes. A still larger cell might move a level by up to as much again, either way. Any other charge takes the change of the nearest one that was repeated.", "As the Fermi level rises through the gap, the defect's charge goes from +2 to +1, then 0, then −1, then −2. (+2/+1) lies 0.10 eV above the valence-band top and 1.91 eV below the conduction-band bottom. (+1/0) lies 0.42 eV above the valence-band top and 1.59 eV below the conduction-band bottom. (0/−1) lies 0.75 eV above the valence-band top and 1.27 eV below the conduction-band bottom. (−1/−2) lies 1.85 eV above the valence-band top and 0.16 eV below the conduction-band bottom.", "Counting from the valence-band top, the study from r²SCAN's energies, in HSE06's gap of 1.8 eV, has (+2/+1) at 0.18 eV; (+1/0) at 0.56 eV; (0/−1) at 0.93 eV; (−1/−2) at 1.81 eV. That puts (+2/+1) 1.67 eV, (+1/0) 1.29 eV, (0/−1) 0.92 eV and (−1/−2) 0.04 eV below HSE06's conduction-band bottom.", "At a charge of 0, with two unpaired electrons and 60% of the atoms' spin on one Rh, it has 4 As at 2.40 to 2.43 Å, where Ga had 4 As at 2.46 Å. At a charge of +1, with one unpaired electron and 56% of the atoms' spin on one Rh, it has 4 As at 2.38 Å, where Ga had 4 As at 2.46 Å. At a charge of −1, with three unpaired electrons and 58% of the atoms' spin on one Rh, it has 4 As at 2.45 Å, where Ga had 4 As at 2.46 Å. At a charge of +2, it has 4 As at 2.35 to 2.38 Å, where Ga had 4 As at 2.46 Å. At a charge of −2, with two unpaired electrons and 66% of the atoms' spin on one Rh, it has 4 As at 2.45 Å, where Ga had 4 As at 2.46 Å.", "The defect's own relaxation in DD-RSH-CAM gained 0.02 eV at +2, 0.02 eV at +1, 0.01 eV at 0, 0.01 eV at −1, 0.03 eV at −2, 0.01 eV at −3 and 0.03 eV at −4.", "At a charge of 0 the defect can capture an electron from the conduction-band bottom, which frees 1.27 eV. The atoms then move, by 1.8 amu^½ Å in mass-weighted distance, and give 0.17 eV to phonons, so the emission peaks at 1.10 eV. Of that relaxation, 0.04 eV is the correction for the cell's size, mostly for the ions' polarisation beyond it. The motion and its forces are only those within the cell. By the forces that set off that motion, the phonons' mean energy is 30 meV, and so the Huang–Rhys factor is 5.7. That makes the band 0.17 eV wide at half its height in the cold, and 0.23 eV at 300 K. The two states' parabolas cross 1.8 eV up, which is the classical barrier to capture without light. Any error in DD-RSH-CAM's gap passes into these energies. Stiff modes rule the phonons' mean energy, so the Huang–Rhys factor is a lower bound. This isn't the light of a transition within Rh's own d or f shells, which wasn't calculated. This hybrid's light, as it's calculated here, wasn't checked against measurement.", "Where Rh has a partly filled d or f shell, its levels are less sure, since its starting structures and spins come from semilocal functionals, and a hybrid too can misplace such a shell. That near the valence-band top, and at so high a charge, (+2/+1) may not lie in the gap at all, given the error of the correction for the cell's size. That near the conduction-band bottom, and at so high a charge, (−1/−2) may not lie in the gap at all, given the error of the correction for the cell's size."]}, "run_times": ["HSE06 single point, with a search for lower states, in our DFT code, 2 runs (48 atoms): 223 to 235 s each on 8 vCPUs (AMD EPYC, Intel Xeon).", "HSE06 relaxation, with a search for lower states, in our DFT code, 11 runs (48 atoms): 103 to 2,036 s each on 8 vCPUs (AMD EPYC, Intel Xeon).", "HSE06 band edges of the host in our DFT code, 2 runs (4 atoms): 6 to 10 s each on 16 vCPUs (AMD EPYC, Intel Xeon).", "HSE06 relaxation of the host's own cell in our DFT code (4 atoms): 9 s on 8 vCPUs (AMD EPYC).", "DD-RSH-CAM single point, with a search for lower states, in our DFT code, 2 runs (48 atoms): 261 to 377 s each on 8 vCPUs (AMD EPYC, Intel Xeon).", "DD-RSH-CAM relaxation, with a search for lower states, in our DFT code, 11 runs (48 atoms): 252 to 2,704 s each on 8 vCPUs (AMD EPYC, Intel Xeon).", "DD-RSH-CAM band edges of the host in our DFT code, 2 runs (4 atoms): 14 to 33 s each on 16 vCPUs (AMD EPYC, Intel Xeon).", "DD-RSH-CAM relaxation of the host's own cell in our DFT code (4 atoms): 11 s on 8 vCPUs (AMD EPYC).", "HSE06 single point of a reference in our DFT code, 2 runs (1 to 4 atoms): 16 to 24 s each on 8 vCPUs (AMD EPYC).", "r²SCAN single point, with a search for lower states, in our DFT code, 6 runs (48 atoms): 46 to 125 s each on 8 vCPUs (AMD EPYC).", "r²SCAN single point of a reference in our DFT code, 2 runs (1 to 4 atoms): 4 to 5 s each on 8 vCPUs (AMD EPYC).", "G₀W₀ of the host in our DFT code (4 atoms): 11 s on 16 vCPUs (AMD EPYC).", "G₀W₀ of a doped supercell in our DFT code (48 atoms): 51 s on 16 vCPUs (AMD EPYC)."]}